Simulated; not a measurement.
{"formula": "BiSbTe3", "space_group": "P2_1/m", "property": "effective masses", "method": {"name": "r²SCAN+rVV10 without spin–orbit coupling or phonons, as the bare bands' conductivity masses, averaged over each edge's carriers at 300 K", "program": "The DFT code and BoltzTraP2 26.3.1", "known_error": "In our tests on two lead chalcogenides, of whose gaps spin–orbit coupling takes much, masses without it were about four times the measured ones or more."}, "notes": ["A carrier's mass is the harmonic mean over directions.", "The distance to the next band is the least at one k-point, among the states within 0.1 eV of the edge.", "Coordinates of k are in the reciprocal axes of the conventional cell.", "The remaining notes are on the crystal's structure and ground state.", "The ground state's two gaps alone don't show whether spin–orbit coupling has inverted the bands.", "Without spin–orbit coupling, the gap in r²SCAN+rVV10 of a compound of Pb, Bi or Po can be far wider than the real one, as it is in PbTe and Bi₂Te₃.", "With spin–orbit coupling a gap in r²SCAN+rVV10 is usually too narrow, unless the bands are inverted, so it needn't be nearer the real one than the gap without."], "caution": "Some of these results are doubtful; see the notes after them.", "values": {"electron_mass_mₑ": 0.18, "electron_masses_by_direction_mₑ": {"along b": 0.1, "normal to the ab plane": 0.19, "along a": 0.74}, "electron_density_of_states_mass_mₑ": 0.36, "effective_density_of_conduction_states_at_300_K_per_cm3": 5.4e+18, "conduction_bottom_at": "zone-boundary point k = (0.5, 0, −0.5)", "distance_to_the_next_conduction_band_eV": 0.4, "hole_mass_mₑ": 0.59, "hole_masses_by_direction_mₑ": {"along b": 0.49, "at 10° from the normal to the ab plane": 0.63, "at 10° from a": 0.69}, "hole_density_of_states_mass_mₑ": 1.9, "effective_density_of_valence_states_at_300_K_per_cm3": 6.4e+19, "valence_top_at": "near k = (0.14, 0, −0.04)", "distance_to_the_next_valence_band_eV": 0.1}, "measured": ["Measured on BiSbTe3 (R-3m): hole mass 0.14 m_e (single crystal, cyclotron mass, p-type metallic sample, Shubnikov-de Haas oscillations).", "Measured on BiSbTe3 (R-3m): hole mass 0.14 m_e (single crystal, cyclotron mass, field normal to sample surface, p-type metallic sample, Shubnikov-de Haas oscillations)."], "structure": {"cell": {"a": 7.435, "b": 4.305, "c": 11.295, "beta": 100.95}, "sites": [["Bi", "2e", 0.1388, 0.25, 0.1425], ["Sb", "2e", 0.2649, 0.25, 0.5002], ["Te", "2e", 0.5365, 0.25, 0.3373], ["Te", "2e", 0.7418, 0.25, 0.0193], ["Te", "2e", 0.9635, 0.25, 0.6655]], "relaxed_in": "r²SCAN+rVV10", "starting_structure": "a calculated one from the Alexandria database"}, "ground_state": {"method": "r²SCAN+rVV10", "program": "dft", "energy_above_hull_meV_per_atom": 40, "magnetic_order": "none"}, "notes_on_the_results": {"notes": ["Spin–orbit coupling, which is left out, takes much of HSE06's gap, so the real masses may be far from these, and even several times lighter.", "Spin–orbit coupling may invert these bands, which would make these masses false.", "The remaining notes are on the crystal's structure and ground state.", "Another structure of this formula, one from the Materials Project in space group R3m, lies 34 meV per atom below the crystal."]}, "run_times": {"this_property": ["r²SCAN+rVV10 single point with band energies, 6 runs (10 atoms, 72 k-points): from 10 s (bands at 48 k-points) to 30 s (bands at 320 k-points) on 16 vCPUs (AMD EPYC), summing to 2.2 min.", "r²SCAN+rVV10 single point with band energies (10 atoms, 72 k-points, bands at 1 k-point): 13 s on 4 vCPUs (AMD EPYC).", "BoltzTraP2, band interpolation and Boltzmann transport (10 atoms, 4 bands, 811 irreducible k-points): 41 s on 4 vCPUs (AMD EPYC).", "Together these used 39 vCPU-minutes."]}}